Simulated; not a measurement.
{"series": "the dangling bonds of one stack, in a stack of Al₂O₃ on In-terminated InP(001)", "what_changes": "its site", "about": "These values are gathered from the members' own records, and the series may have further members that aren't given here. A pair of members is compared in the methods that have both. The methods disagree on it if two put it in opposite orders, each by more than any stated margin, and it's otherwise too close to tell if one is within that margin. Signs are counted likewise. A percentage is null where the mean size is within the margin. Agreement between methods doesn't show that they're right.", "quantities": [{"quantity": "the level +1/0, in eV over the valence edge of InP", "methods_and_checks": ["Plane-wave PAW DFT, with waves that fade out about a cutoff of 510 eV and end at 561, the one k-point (¼, ¼, ¼) and 0.01 eV of Gaussian smearing. The meta-GGA r²SCAN and the screened hybrid HSE06 each relaxed all the atoms, at a fixed lattice. Each cell is a periodic stack of 200 to 350 atoms or so, and a charge's images are corrected for in a model of layered dielectrics. Each charge has the lowest form that a search found near that site with the charge kept at the defect. Where a level lies outside the stack's gap, one of its charges is only metastable, and may lie several eV over a form that gives its carrier to the bands. A layer's band edges are calculated apart, in the same functional on a k-mesh, and lined up by the potential at its inner atoms. They are the bulk material's, and lack a thin layer's confinement, though a monolayer's are those of the lone sheet. A crystal's have r²SCAN's shift from spin–orbit coupling, which nothing else has, and a glass's lie in the tails of its bands. Against 10 measured levels of dangling bonds at Si and SiC under SiO₂, HSE06 was 0.58 eV off on average (28% of the gap). That failed our check, as it did no better between like cases than predicting no change. On Si its +1/0 levels were on average 0.31 eV too low (28%), and its 0/−1 levels 0.13 eV too high (12%). On SiC those of a C adatom over a second-layer C, which may not be the measured centre, were 2.01 eV too high (62%). Against 46 measured levels of main-group defects in bulk crystals, placed in the middle of such stacks' channels, HSE06 gave a value for 43, and was 0.13 eV off on average (7% of the gap). That missed our marks, but beat predicting no change between like cases. Against 24 measured levels of transition metals placed likewise, HSE06 was 0.18 eV off on average (13% of the gap). That passed our check. Against 9 measured levels in insulators, which are less surely assigned, HSE06 gave a value for 7, and was 0.54 eV off on average (8% of the insulator's calculated gap), mostly too low. That missed our marks, but beat predicting no change between like cases. Against 36 measured valence offsets at insulators, HSE06 was 0.73 eV off on average (36% of their size), mostly too low. That missed our marks, but beat predicting no change between like cases. HSE06's isotropic hyperfine couplings were a median of 22% from 9 measured ones. That missed our marks, but beat predicting no change between like cases. On Al₂O₃ on In-terminated InP(001): The disorder of so small a cell leaves a built-in field of about 0.5 V/nm in the film, in HSE06, which shifts its levels with depth."], "members": [{"member": "a dangling bond on In, backed by two P and one O, 0.3 Å into the InP from interface 2, the lower cation-terminated (001) face of InP under Al₂O₃ (at H122)", "note": "In HSE06 these two charges are never the lowest together. In HSE06's charge +1 every held start rebonded, so that the defect left the site at which it was made, or spread into the glass. A level to a charge that stayed includes that rearrangement, which needn't be undone when the carrier returns.", "HSE06": 1.64, "HISS": 1.91, "TASK": 1.36}, {"member": "a dangling bond on In, backed by two P and one O, 0.4 Å into the InP from interface 1, the upper cation-terminated (001) face of InP under Al₂O₃ (at H114)", "note": "In HSE06's charge +1 the stack has rebonded well beyond the defect, and an atom over 5 Å away has moved by over 1 Å. Its energy and levels include that rearrangement.", "HSE06": 1.32, "HISS": 1.49, "TASK": 1.03, "r²SCAN": 0.99}], "agreement": {"margin": 0.05, "HISS against HSE06": {"on_each_member's_sign": {"agree": 2, "disagree": 0}, "on_each_pair's_order": {"agree": 1, "disagree": 0}, "mean_difference": 0.22, "mean_absolute_difference_as_percent_of_the_mean_size": 14.9, "mean_absolute_difference_in_changes_between_members_as_percent_of_their_mean_size": 31.3}, "TASK against HSE06": {"on_each_member's_sign": {"agree": 2, "disagree": 0}, "on_each_pair's_order": {"agree": 1, "disagree": 0}, "mean_difference": -0.285, "mean_absolute_difference_as_percent_of_the_mean_size": 19.3, "mean_absolute_difference_in_changes_between_members_as_percent_of_their_mean_size": 3.1}}}, {"quantity": "the level 0/−1, in eV over the valence edge of InP", "methods_and_checks": ["Plane-wave PAW DFT, with waves that fade out about a cutoff of 510 eV and end at 561, the one k-point (¼, ¼, ¼) and 0.01 eV of Gaussian smearing. The meta-GGA r²SCAN and the screened hybrid HSE06 each relaxed all the atoms, at a fixed lattice. Each cell is a periodic stack of 200 to 350 atoms or so, and a charge's images are corrected for in a model of layered dielectrics. Each charge has the lowest form that a search found near that site with the charge kept at the defect. Where a level lies outside the stack's gap, one of its charges is only metastable, and may lie several eV over a form that gives its carrier to the bands. A layer's band edges are calculated apart, in the same functional on a k-mesh, and lined up by the potential at its inner atoms. They are the bulk material's, and lack a thin layer's confinement, though a monolayer's are those of the lone sheet. A crystal's have r²SCAN's shift from spin–orbit coupling, which nothing else has, and a glass's lie in the tails of its bands. Against 10 measured levels of dangling bonds at Si and SiC under SiO₂, HSE06 was 0.58 eV off on average (28% of the gap). That failed our check, as it did no better between like cases than predicting no change. On Si its +1/0 levels were on average 0.31 eV too low (28%), and its 0/−1 levels 0.13 eV too high (12%). On SiC those of a C adatom over a second-layer C, which may not be the measured centre, were 2.01 eV too high (62%). Against 46 measured levels of main-group defects in bulk crystals, placed in the middle of such stacks' channels, HSE06 gave a value for 43, and was 0.13 eV off on average (7% of the gap). That missed our marks, but beat predicting no change between like cases. Against 24 measured levels of transition metals placed likewise, HSE06 was 0.18 eV off on average (13% of the gap). That passed our check. Against 9 measured levels in insulators, which are less surely assigned, HSE06 gave a value for 7, and was 0.54 eV off on average (8% of the insulator's calculated gap), mostly too low. That missed our marks, but beat predicting no change between like cases. Against 36 measured valence offsets at insulators, HSE06 was 0.73 eV off on average (36% of their size), mostly too low. That missed our marks, but beat predicting no change between like cases. HSE06's isotropic hyperfine couplings were a median of 22% from 9 measured ones. That missed our marks, but beat predicting no change between like cases. On Al₂O₃ on In-terminated InP(001): The disorder of so small a cell leaves a built-in field of about 0.5 V/nm in the film, in HSE06, which shifts its levels with depth."], "members": [{"member": "a dangling bond on In, backed by two P and one O, 0.3 Å into the InP from interface 2, the lower cation-terminated (001) face of InP under Al₂O₃ (at H122)", "note": "In HSE06 these two charges are never the lowest together. In HSE06's charge +1 every held start rebonded, so that the defect left the site at which it was made, or spread into the glass. A level to a charge that stayed includes that rearrangement, which needn't be undone when the carrier returns.", "HSE06": 1.57, "HISS": 1.92, "TASK": 1.55}, {"member": "a dangling bond on In, backed by two P and one O, 0.4 Å into the InP from interface 1, the upper cation-terminated (001) face of InP under Al₂O₃ (at H114)", "note": "In HSE06's charge +1 the stack has rebonded well beyond the defect, and an atom over 5 Å away has moved by over 1 Å. Its energy and levels include that rearrangement.", "HSE06": 1.44, "HISS": 1.72, "TASK": 1.39, "r²SCAN": 1.17}], "agreement": {"margin": 0.05, "HISS against HSE06": {"on_each_member's_sign": {"agree": 2, "disagree": 0}, "on_each_pair's_order": {"agree": 1, "disagree": 0}, "mean_difference": 0.315, "mean_absolute_difference_as_percent_of_the_mean_size": 20.9, "mean_absolute_difference_in_changes_between_members_as_percent_of_their_mean_size": 53.8}, "TASK against HSE06": {"on_each_member's_sign": {"agree": 2, "disagree": 0}, "on_each_pair's_order": {"agree": 1, "disagree": 0}, "mean_difference": -0.035, "mean_absolute_difference_as_percent_of_the_mean_size": 2.3, "mean_absolute_difference_in_changes_between_members_as_percent_of_their_mean_size": 23.1}}}, {"quantity": "the formation energy of charge +1, in eV, from the site with its H, with atoms exchanged with their elements and the Fermi level at the valence edge of InP", "methods_and_checks": ["Plane-wave PAW DFT, with waves that fade out about a cutoff of 510 eV and end at 561, the one k-point (¼, ¼, ¼) and 0.01 eV of Gaussian smearing. The meta-GGA r²SCAN and the screened hybrid HSE06 each relaxed all the atoms, at a fixed lattice. Each cell is a periodic stack of 200 to 350 atoms or so, and a charge's images are corrected for in a model of layered dielectrics. Each charge has the lowest form that a search found near that site with the charge kept at the defect. Where a level lies outside the stack's gap, one of its charges is only metastable, and may lie several eV over a form that gives its carrier to the bands. A layer's band edges are calculated apart, in the same functional on a k-mesh, and lined up by the potential at its inner atoms. They are the bulk material's, and lack a thin layer's confinement, though a monolayer's are those of the lone sheet. A crystal's have r²SCAN's shift from spin–orbit coupling, which nothing else has, and a glass's lie in the tails of its bands. Against 10 measured levels of dangling bonds at Si and SiC under SiO₂, HSE06 was 0.58 eV off on average (28% of the gap). That failed our check, as it did no better between like cases than predicting no change. On Si its +1/0 levels were on average 0.31 eV too low (28%), and its 0/−1 levels 0.13 eV too high (12%). On SiC those of a C adatom over a second-layer C, which may not be the measured centre, were 2.01 eV too high (62%). Against 46 measured levels of main-group defects in bulk crystals, placed in the middle of such stacks' channels, HSE06 gave a value for 43, and was 0.13 eV off on average (7% of the gap). That missed our marks, but beat predicting no change between like cases. Against 24 measured levels of transition metals placed likewise, HSE06 was 0.18 eV off on average (13% of the gap). That passed our check. Against 9 measured levels in insulators, which are less surely assigned, HSE06 gave a value for 7, and was 0.54 eV off on average (8% of the insulator's calculated gap), mostly too low. That missed our marks, but beat predicting no change between like cases. Against 36 measured valence offsets at insulators, HSE06 was 0.73 eV off on average (36% of their size), mostly too low. That missed our marks, but beat predicting no change between like cases. HSE06's isotropic hyperfine couplings were a median of 22% from 9 measured ones. That missed our marks, but beat predicting no change between like cases. On Al₂O₃ on In-terminated InP(001): The disorder of so small a cell leaves a built-in field of about 0.5 V/nm in the film, in HSE06, which shifts its levels with depth."], "members": [{"member": "a dangling bond on In, backed by two P and one O, 0.3 Å into the InP from interface 2, the lower cation-terminated (001) face of InP under Al₂O₃ (at H122)", "note": "In HSE06's charge +1 every held start rebonded, so that the defect left the site at which it was made, or spread into the glass. A level to a charge that stayed includes that rearrangement, which needn't be undone when the carrier returns.", "HSE06": -1.25, "HISS": -1.4, "r²SCAN": -0.9}, {"member": "a dangling bond on In, backed by two P and one O, 0.4 Å into the InP from interface 1, the upper cation-terminated (001) face of InP under Al₂O₃ (at H114)", "note": "In HSE06's charge +1 the stack has rebonded well beyond the defect, and an atom over 5 Å away has moved by over 1 Å. Its energy and levels include that rearrangement.", "HISS": -0.9}]}, {"quantity": "the formation energy of charge 0, in eV, from the site with its H, with atoms exchanged with their elements", "methods_and_checks": ["Plane-wave PAW DFT, with waves that fade out about a cutoff of 510 eV and end at 561, the one k-point (¼, ¼, ¼) and 0.01 eV of Gaussian smearing. The meta-GGA r²SCAN and the screened hybrid HSE06 each relaxed all the atoms, at a fixed lattice. Each cell is a periodic stack of 200 to 350 atoms or so, and a charge's images are corrected for in a model of layered dielectrics. Each charge has the lowest form that a search found near that site with the charge kept at the defect. Where a level lies outside the stack's gap, one of its charges is only metastable, and may lie several eV over a form that gives its carrier to the bands. A layer's band edges are calculated apart, in the same functional on a k-mesh, and lined up by the potential at its inner atoms. They are the bulk material's, and lack a thin layer's confinement, though a monolayer's are those of the lone sheet. A crystal's have r²SCAN's shift from spin–orbit coupling, which nothing else has, and a glass's lie in the tails of its bands. Against 10 measured levels of dangling bonds at Si and SiC under SiO₂, HSE06 was 0.58 eV off on average (28% of the gap). That failed our check, as it did no better between like cases than predicting no change. On Si its +1/0 levels were on average 0.31 eV too low (28%), and its 0/−1 levels 0.13 eV too high (12%). On SiC those of a C adatom over a second-layer C, which may not be the measured centre, were 2.01 eV too high (62%). Against 46 measured levels of main-group defects in bulk crystals, placed in the middle of such stacks' channels, HSE06 gave a value for 43, and was 0.13 eV off on average (7% of the gap). That missed our marks, but beat predicting no change between like cases. Against 24 measured levels of transition metals placed likewise, HSE06 was 0.18 eV off on average (13% of the gap). That passed our check. Against 9 measured levels in insulators, which are less surely assigned, HSE06 gave a value for 7, and was 0.54 eV off on average (8% of the insulator's calculated gap), mostly too low. That missed our marks, but beat predicting no change between like cases. Against 36 measured valence offsets at insulators, HSE06 was 0.73 eV off on average (36% of their size), mostly too low. That missed our marks, but beat predicting no change between like cases. HSE06's isotropic hyperfine couplings were a median of 22% from 9 measured ones. That missed our marks, but beat predicting no change between like cases. On Al₂O₃ on In-terminated InP(001): The disorder of so small a cell leaves a built-in field of about 0.5 V/nm in the film, in HSE06, which shifts its levels with depth."], "members": [{"member": "a dangling bond on In, backed by two P and one O, 0.3 Å into the InP from interface 2, the lower cation-terminated (001) face of InP under Al₂O₃ (at H122)", "note": "In HSE06's charge +1 every held start rebonded, so that the defect left the site at which it was made, or spread into the glass. A level to a charge that stayed includes that rearrangement, which needn't be undone when the carrier returns.", "HSE06": 0.39, "HISS": 0.51}, {"member": "a dangling bond on In, backed by two P and one O, 0.4 Å into the InP from interface 1, the upper cation-terminated (001) face of InP under Al₂O₃ (at H114)", "note": "In HSE06's charge +1 the stack has rebonded well beyond the defect, and an atom over 5 Å away has moved by over 1 Å. Its energy and levels include that rearrangement.", "HSE06": 0.5, "HISS": 0.59, "r²SCAN": 0.46}], "agreement": {"margin": 0.05, "all methods": {"on_each_member's_sign": {"agree": 2, "disagree": 0}, "on_each_pair's_order": {"agree": 1, "disagree": 0}}, "HISS against HSE06": {"on_each_member's_sign": {"agree": 2, "disagree": 0}, "on_each_pair's_order": {"agree": 1, "disagree": 0}, "mean_difference": 0.105, "mean_absolute_difference_as_percent_of_the_mean_size": 23.6, "mean_absolute_difference_in_changes_between_members_as_percent_of_their_mean_size": 27.3}}}, {"quantity": "the formation energy of charge −1, in eV, from the site with its H, with atoms exchanged with their elements and the Fermi level at the valence edge of InP", "methods_and_checks": ["Plane-wave PAW DFT, with waves that fade out about a cutoff of 510 eV and end at 561, the one k-point (¼, ¼, ¼) and 0.01 eV of Gaussian smearing. The meta-GGA r²SCAN and the screened hybrid HSE06 each relaxed all the atoms, at a fixed lattice. Each cell is a periodic stack of 200 to 350 atoms or so, and a charge's images are corrected for in a model of layered dielectrics. Each charge has the lowest form that a search found near that site with the charge kept at the defect. Where a level lies outside the stack's gap, one of its charges is only metastable, and may lie several eV over a form that gives its carrier to the bands. A layer's band edges are calculated apart, in the same functional on a k-mesh, and lined up by the potential at its inner atoms. They are the bulk material's, and lack a thin layer's confinement, though a monolayer's are those of the lone sheet. A crystal's have r²SCAN's shift from spin–orbit coupling, which nothing else has, and a glass's lie in the tails of its bands. Against 10 measured levels of dangling bonds at Si and SiC under SiO₂, HSE06 was 0.58 eV off on average (28% of the gap). That failed our check, as it did no better between like cases than predicting no change. On Si its +1/0 levels were on average 0.31 eV too low (28%), and its 0/−1 levels 0.13 eV too high (12%). On SiC those of a C adatom over a second-layer C, which may not be the measured centre, were 2.01 eV too high (62%). Against 46 measured levels of main-group defects in bulk crystals, placed in the middle of such stacks' channels, HSE06 gave a value for 43, and was 0.13 eV off on average (7% of the gap). That missed our marks, but beat predicting no change between like cases. Against 24 measured levels of transition metals placed likewise, HSE06 was 0.18 eV off on average (13% of the gap). That passed our check. Against 9 measured levels in insulators, which are less surely assigned, HSE06 gave a value for 7, and was 0.54 eV off on average (8% of the insulator's calculated gap), mostly too low. That missed our marks, but beat predicting no change between like cases. Against 36 measured valence offsets at insulators, HSE06 was 0.73 eV off on average (36% of their size), mostly too low. That missed our marks, but beat predicting no change between like cases. HSE06's isotropic hyperfine couplings were a median of 22% from 9 measured ones. That missed our marks, but beat predicting no change between like cases. On Al₂O₃ on In-terminated InP(001): The disorder of so small a cell leaves a built-in field of about 0.5 V/nm in the film, in HSE06, which shifts its levels with depth."], "members": [{"member": "a dangling bond on In, backed by two P and one O, 0.3 Å into the InP from interface 2, the lower cation-terminated (001) face of InP under Al₂O₃ (at H122)", "note": "In HSE06's charge +1 every held start rebonded, so that the defect left the site at which it was made, or spread into the glass. A level to a charge that stayed includes that rearrangement, which needn't be undone when the carrier returns.", "HSE06": 1.96, "HISS": 2.43}, {"member": "a dangling bond on In, backed by two P and one O, 0.4 Å into the InP from interface 1, the upper cation-terminated (001) face of InP under Al₂O₃ (at H114)", "note": "In HSE06's charge +1 the stack has rebonded well beyond the defect, and an atom over 5 Å away has moved by over 1 Å. Its energy and levels include that rearrangement.", "HSE06": 1.93, "HISS": 2.31, "r²SCAN": 1.63}], "agreement": {"margin": 0.05, "all methods": {"on_each_member's_sign": {"agree": 2, "disagree": 0}, "on_each_pair's_order": {"agree": 0, "disagree": 0, "too_close_to_tell": 1}}, "HISS against HSE06": {"on_each_member's_sign": {"agree": 2, "disagree": 0}, "on_each_pair's_order": {"agree": 0, "disagree": 0, "too_close_to_tell": 1}, "mean_difference": 0.425, "mean_absolute_difference_as_percent_of_the_mean_size": 21.9, "mean_absolute_difference_in_changes_between_members_as_percent_of_their_mean_size": null}}}]}